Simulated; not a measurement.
{"formula": "ScNi5In7", "space_group": "Imm2", "property": "electric field gradients and quadrupole couplings", "method": {"name": "r²SCAN", "program": "our DFT code", "known_error": "In our tests on 74 crystals, 83 quadrupole couplings of various elements lay typically 10% from the measured ones, and within 25% four times in five, though small ones can be far off."}, "notes": ["The gradients are for atoms at rest. Vzz is the tensor's principal value of largest size. A coupling is the size of eQVzz/h, for the isotope's tabulated quadrupole moment Q (Stone, IAEA, INDC(NDS)-0833, 2021). A site's number counts its element's sites in the structure's order.", "Spin–orbit coupling is left out, which can move the gradients at and beside In. In our tests it moved some heavy elements' by next to nothing, and Bi's in Bi₂Se₃ by over half."], "caution": "Some of these results are doubtful; see the notes after them.", "structure": {"cell": {"a": 5.363, "b": 9.129, "c": 9.094}, "sites": [["Sc", "2a", 0, 0, 0], ["Ni", "2b", 0, 0.5, 0.2533], ["Ni", "8e", 0.2447, 0.2548, 0.743], ["In", "2a", 0, 0, 0.3394], ["In", "2a", 0, 0, 0.6768], ["In", "2b", 0, 0.5, 0.7253], ["In", "4d", 0, 0.3121, 0.4754], ["In", "4d", 0, 0.3323, 0.0118]], "relaxed_in": "r²SCAN", "starting_structure": "a guess, made by putting other elements into a known structure and scaling its cell"}, "values": {"sites": {"Sc": {"Vzz_1e21_V_per_m2": 1.16, "asymmetry": 0.15, "isotope": "45Sc", "quadrupole_coupling_size_MHz": 6.17, "highest_NQR_line_MHz": 1.32}, "Ni1": {"Vzz_1e21_V_per_m2": -2.99, "asymmetry": 0.49, "isotope": "61Ni", "quadrupole_coupling_size_MHz": 11.7, "highest_NQR_line_MHz": 6.09}, "Ni2": {"Vzz_1e21_V_per_m2": 1.15, "asymmetry": 0.72, "isotope": "61Ni", "quadrupole_coupling_size_MHz": 4.49, "highest_NQR_line_MHz": 2.43}, "In1": {"Vzz_1e21_V_per_m2": 8.35, "asymmetry": 0.3, "Vzz_axis": "along a", "isotope": "115In", "quadrupole_coupling_size_MHz": 156, "highest_NQR_line_MHz": 25.8}, "In2": {"Vzz_1e21_V_per_m2": 5.17, "asymmetry": 0.69, "Vzz_axis": "along c (towards a neighbouring Sc)", "isotope": "115In", "quadrupole_coupling_size_MHz": 96.5, "highest_NQR_line_MHz": 15.4}, "In3": {"Vzz_1e21_V_per_m2": 14.2, "asymmetry": 0.81, "Vzz_axis": "along c", "isotope": "115In", "quadrupole_coupling_size_MHz": 265, "highest_NQR_line_MHz": 41.8}, "In4": {"Vzz_1e21_V_per_m2": 11.2, "asymmetry": 0.83, "Vzz_axis": "along b", "isotope": "115In", "quadrupole_coupling_size_MHz": 210, "highest_NQR_line_MHz": 33.0}, "In5": {"Vzz_1e21_V_per_m2": -11.0, "asymmetry": 0.82, "Vzz_axis": "at 44° to its shortest bond (to Ni)", "isotope": "115In", "quadrupole_coupling_size_MHz": 205, "highest_NQR_line_MHz": 32.3}}}, "ground_state": {"method": "r²SCAN", "program": "our DFT code", "energy_above_hull_meV_per_atom": 113, "magnetic_order": "none", "kind_of_order_is_decided_in_this_method": false}, "notes_on_the_results": {"notes": ["By Löwdin's projections, In3's p orbital along the axis of Vzz holds 0.69 electrons, and the two across it 0.87 each on average; In4's p orbital along the axis of Vzz holds 0.69 electrons, and the two across it 0.86 each on average; In5's p orbital along the axis of Vzz holds 0.88 electrons, and the two across it 0.70 each on average. These counts move charge from anions to cations, so they compare only between sites with like neighbours, and to about 0.03 electron. In our tests an imbalance of under 0.2 electron followed the gradient poorly.", "The gradient at Ni1 and Ni2 is less sure than the known error says. In our repeats of gradients over 0.3 × 10²¹ V/m² that passed our other checks, our DFT code's and VASP's sizes differed by over a quarter at 17 of 48 sites of Ni and 12 of 44 of Ir, against 4% of all others.", "At Sc, Ni1 and Ni2, a coarser mesh of k-points may change the gradient by up to a quarter, or by 0.04 × 10²¹ V/m² where it is small.", "Where the asymmetry is near 1, Vzz's sign and axis say little.", "The remaining notes are on the crystal's structure and ground state.", "The magnetic order is undecided, since the lowest states are too close to rank with confidence."]}, "run_times": {"this_property": ["Our DFT code, r²SCAN single point with electric field gradients, 2 runs (13 atoms): 33 s (384 k-points) and 58 s (864 k-points) on 16 vCPUs (Intel Xeon).", "Our DFT code, r²SCAN single point (13 atoms, 384 k-points): 49 s on 16 vCPUs (Intel Xeon).", "Together these used 37 vCPU-minutes."]}}